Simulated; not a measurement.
{"formula": "Pa2NpO6", "space_group": "P-3m1", "property": "relaxed structure and formation energy", "method": {"name": "r²SCAN", "program": "dft", "known_error": "On compounds of Pa to Cm in our tests, with or without rVV10, it missed over 50 measured formation enthalpies by 0.07 to 0.08 eV per atom and 147 volumes by 2.2% on average. Its competing phases and elements may have used any of our builds. Put on one zero, their energies agreed within 0.13 meV per atom in nine of ten, but about one magnetic run in fifty ended in another state."}, "notes": ["A learned potential took the relaxation's first steps, and DFT finished it. No distortion of lower symmetry was looked for, except any that an order of spins or orbitals brings, so the crystal may be unstable against one.", "The values with spin–orbit coupling rest on a further run, with no atom moved and the spins started along c. All the others leave it out. With Pa to Cm we haven't tested the coupling's effect on the formation energy against measurement, and it can differ much between functionals and between programs.", "The hull is built from a list of measured and predicted phases of these elements, in the same method. Most of those were relaxed by a learned potential and then loosely by DFT, which in a few left the potential's cell as it was.", "In our tests the cohesive energies of Th to Cm missed by up to 1 eV per atom.", "The states at the Fermi level are averaged over about 0.1 eV.", "A label such as O1 counts that element's sites, in the structure's order.", "The formation energy is relative to tetragonal Pa, α-Np and O₂ molecules.", "Our list of phases has no other structure of this formula, so none was compared.", "Few compounds of Pa have been made, so a missing competing phase is likelier than usual.", "A partly filled 5f shell has several states in r²SCAN, and a calculation can end in one that is up to 0.1 eV per atom above the lowest, with another gap and another ranking of the magnetic orders.", "The moments on protactinium and neptunium are the spins alone, without the orbital moment, which opposes the spin and is usually as large or larger. The real moments on protactinium and neptunium, and their order, may be quite different, or they may vanish.", "Protactinium and neptunium have no stable isotopes, so this crystal is radioactive.", "r²SCAN can give a metal moments that are too large, or that the real one lacks, and can choose the wrong order."], "caution": "Some of these results are doubtful; see the notes after them.", "structure": {"cell": {"a": 3.889, "c": 9.421}, "sites": [["Pa", "2d", "1/3", "2/3", 0.3321], ["Np", "1a", 0, 0, 0], ["O", "2c", 0, 0, 0.2648], ["O", "2d", "1/3", "2/3", 0.0983], ["O", "2d", "1/3", "2/3", 0.5815]], "relaxed_in": "r²SCAN", "before_relaxation": {"source": "a calculated one from the Alexandria database", "space_group": "P-3m1", "cell": {"a": 3.872, "c": 9.425}, "sites": [["Pa", "2d", "1/3", "2/3", 0.3303], ["Np", "1a", 0, 0, 0], ["O", "2c", 0, 0, 0.2603], ["O", "2d", "1/3", "2/3", 0.0926], ["O", "2d", "1/3", "2/3", 0.5826]]}}, "values": {"formation_energy_eV_per_atom": -3.858, "energy_above_hull_meV_per_atom": 1, "cohesive_energy_eV_per_atom": 7.65, "band_gap_eV": 0.0, "states_at_fermi_level_per_eV_per_atom": 0.32, "unenhanced_sommerfeld_coefficient_mJ_per_K2_per_mol_of_atoms": 0.76, "density_g_per_cm3": 10.7, "volume_Å3_per_atom": 13.71, "magnetic_order": "ferrimagnetic", "kind_of_order_is_decided_in_this_method": false, "net_moment_μB_per_formula_unit": 1.0, "formation_energy_with_spin_orbit_eV_per_atom": -3.855, "band_gap_with_spin_orbit_eV": 0.0, "states_at_fermi_level_with_spin_orbit_per_eV_per_atom": 0.5, "dimensions_of_bonding": 3, "is_polar": false, "nearest_neighbours_Å": {"Pa–O": 2.2, "Np–O": 2.43}, "neighbours": {"Pa": "8 O at 2.20 to 2.39 Å [PaO₈ cube]", "Np": "8 O (6 at 2.43 and 2 at 2.49 Å) [NpO₈ cube]", "O1": "3 Pa at 2.33 Å and 1 Np at 2.49 Å", "O2": "1 Pa at 2.20 Å and 3 Np at 2.43 Å", "O3": "4 Pa (1 at 2.35 and 3 at 2.39 Å)"}, "shortest_distances_of_other_pairs_Å": {"Pa–Np": 3.85, "Pa–Pa": 3.88, "Np–Np": 3.89}, "lowest_mixture_of_other_formulas": [{"formula": "Pa4NpO10", "space_group": "C2/m", "share_of_atoms": 0.556, "formation_energy_eV_per_atom": -3.862, "structure_is_by_analogy": true}, {"formula": "PaNpO4", "space_group": "I4_1/amd", "share_of_atoms": 0.444, "formation_energy_eV_per_atom": -3.855, "structure_is_by_analogy": true}], "energy_above_that_mixture_meV_per_atom": 1}, "notes_on_the_results": {"notes": ["Through its 8 O, Pa shares edges with 9 Pa and 3 Np. Through its 8 O, Np shares edges with 6 Pa and 6 Np.", "The magnetic order is undecided, since the lowest states are too close to rank with confidence.", "The starting structure's symmetry leaves electrons in a partly filled degenerate level, so strains that split it were tried too, and led to this state.", "Spin–orbit coupling, which the search of orders leaves out, splits an f shell's levels by itself, so the real crystal may gain nothing by distorting.", "A distortion to a lower symmetry strains the crystal by up to 0.4% and shifts atoms by up to 0.02 Å, which is averaged out in the structure that is given. Before that averaging, Pa has 8 O at 2.20 to 2.40 Å.", "r²SCAN puts the filled 5f levels of protactinium and neptunium too high and the empty ones too low, which can close a gap, and then makes its magnetic order unreliable. Such salts are usually insulators, so the real crystal may well have a gap."]}, "run_times": {"relaxation_and_ground_state": ["The learned potential PET-OMat, first guess at the structure, which DFT may not use (9 atoms): 9 s on 4 vCPUs (AMD EPYC).", "r²SCAN single point, 14 runs (9 atoms, spin-polarised): from 46 s (240 k-points, light settings) to 3.2 min (144 k-points, light settings) on 4 vCPUs, summing to 21 min.", "r²SCAN single point, 25 runs (spin-polarised): from 27 s (9 atoms, 882 k-points) to 9.7 min (36 atoms, 60 k-points, light settings) on 16 vCPUs, summing to 56 min.", "r²SCAN single point, 4 runs (spin-polarised): from 3.2 min (18 atoms, 576 k-points) to 48 min (36 atoms, 144 k-points, light settings) on 32 vCPUs, summing to 2.2 h.", "r²SCAN relaxation, 6 runs (spin-polarised): from 42 s (9 atoms, 400 k-points, 8 steps) to 7.4 min (18 atoms, 160 k-points, 10 steps) on 16 vCPUs, summing to 27 min.", "r²SCAN relaxation, 2 runs (18 atoms, spin-polarised): 24 min (144 k-points, 11 steps) and 61 min (576 k-points, 8 steps) on 32 vCPUs (AMD EPYC).", "r²SCAN relaxation, with its SCF unconverged, 3 runs (spin-polarised): from 4.5 min (18 atoms, 144 k-points) to 12 min (18 atoms, 576 k-points) on 16 vCPUs (Intel Xeon), summing to 27 min.", "r²SCAN relaxation, unfinished (36 atoms, 96 k-points, spin-polarised): 5.0 h on 32 vCPUs (Intel Xeon).", "r²SCAN single point, with its SCF unconverged (36 atoms, 216 k-points, spin-polarised): 22 min on 16 vCPUs (Intel Xeon).", "r²SCAN single point with band energies, with its SCF unconverged, 6 runs (18 atoms, 576 k-points, spin-polarised): from 15 min to 27 min (both of those: bands at 235 k-points) on 16 vCPUs, summing to 1.9 h.", "r²SCAN single point with band energies, 3 runs (18 atoms, 576 k-points, spin-polarised): from 15 min (bands at 29 k-points) to 34 min (bands at 234 k-points) on 32 vCPUs, summing to 78 min.", "r²SCAN single point with density of states (18 atoms, 96 k-points, 768-point k-mesh for the density of states, spin-polarised): 14 min on 16 vCPUs (Intel Xeon).", "r²SCAN+SOC single point with density of states (18 atoms, 96 k-points, 768-point k-mesh for the density of states): 93 min on 16 vCPUs (Intel Xeon).", "Together these used 413 vCPU-hours."]}}